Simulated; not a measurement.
{"property": "binding of a point defect to a dislocation", "host": "GaN", "host_structure": "wurtzite", "dislocation": "threading edge (a-type) dislocation", "burgers_vector": "1/3⟨11-20⟩, 3.18 Å long", "line": "[0001]", "glide_plane": "{1-100}", "form": "8 ring (rings as seen along the line), which in r²SCAN lies 0.12 eV/Å above the lowest form found", "defect": "interstitial Mg", "series": ["Interstitials at the threading edge (a-type) dislocation (8 ring) in GaN, by defect", "Interstitial Mg at the dislocations of GaN, by dislocation"], "definition": "The defect's energy in the perfect crystal less that at its best place found at the core, each over the same cell without it, so that a positive value means attraction. The defect is defined by the atoms added and removed, and may take any shape. The main value has the Fermi level at the middle of each method's own gap, and on each side the charge that HSE06 makes stable there, among those found. The cores' own bands keep their filling.", "cell": "A periodic cell of 680 atoms, 10.4 Å long along the line, has two straight dislocations of opposite sign. Each lies 18 Å from the nearest other, and the cell was strained to cancel its mean stress, except along the line. One dislocation takes the defect.", "method": "Plane-wave PAW DFT in our DFT code, at 0 K, with no vibrations or spin–orbit coupling. Every run has a cutoff of 330 eV (the middle of its fade, and below the program's default for many elements) and Gaussian smearing of 0.01 eV. r²SCAN relaxed the structures, at its own lattice. The values in HSE06 and a dielectric-dependent r²SCAN hybrid (18.4% exact exchange, which is 1/ε∞ in r²SCAN) are single points on those. Each supercell's energy follows our DFT code's search for lower electronic states, magnetic ones included. The reference is a perfect supercell of 672 atoms with the same length along the line. Forces are under 0.02 eV/Å, at the k-point (¼, ¼, ¼). Charged cells have Kumagai and Oba's correction, with r²SCAN's static permittivity (a mean of 9.9), and the two cells are aligned by the potential at the atoms farthest from the cores. A charge counts only where our own test finds its carriers bound to the defect, and not spread through the cell or along a core. A carrier that only a hybrid's own relaxation would trap is missed.", "search": "At the core the learned potential PET-MAD made 96 relaxations, from unlike hollows and other places and from random leaps. At each charge of the main search another learned potential relaxed 76 starts. In 272 more in all, the interstitial had changed places with a near atom. DFT relaxed 22 structures: the lowest of those, and at other charges its own lowest and some with a bond opened. The perfect crystal was searched likewise, with 3 in DFT.", "known_errors": "This kind of calculation missed its small check against measurements. In Si, r²SCAN binds neutral O 44% and neutral B 90% more strongly than measured, and neutral Au 53% more weakly, though measurements average over sites. A weaker check of sites, mostly against images of nitride alloys, passed with 9 of 10: in eight cases in GaN, AlN and diamond (four from one experiment) r²SCAN puts the solute on the observed side of the core, as its size alone would, and in GaN it picks the dislocation that gathers more Al, but not the one that gathers more Mg. Binding energies in other hosts, and the charge levels, are unchecked. In 15 repeats, a cell with 1.8 times the atoms changed r²SCAN's binding by 0.025 eV (3%) on average, and by up to 0.08 eV (20%) for a charged dopant in GaAs. In 5, a longer line changed it by 0.016 eV (1%) on average. In 29 random cases, two searches from different seeds, one twice as wide and neither with exchanges of atoms, gave main values within 0.05 eV in 25. For a vacancy and an interstitial in SiC they differed by 0.6 and 0.7 eV (19 and 66%). In 6 cases the energy at some charge differed by over 0.1 eV, so the other charges and the levels are less sure. On 67 bindings in 14 semiconductors, r²SCAN in VASP differed by 0.024 eV (2%) on average, and at most by 0.18 eV (43%), for Cu in InP. That leaves out five in which VASP ended in another spin state, and those in which it gave no value. In 58 tests of r²SCAN, PBEsol and RPBE on small cells, these settings gave forces within 0.5% of those at 600 eV with the default cores.", "doubts": ["Some of these results are doubtful; see the notes after them."], "charge": {"at_the_core": 1, "in_the_perfect_crystal": 2}, "binding_energy_eV": {"r²SCAN": 4.04, "HSE06": 3.85, "dielectric-dependent r²SCAN hybrid": 3.99}, "agreement": "All find attraction. They span 0.19 eV, or 5% of their mean size.", "by_charge": {"+2": {"r²SCAN at the core": "3 N at 1.99–2.25 Å, 0.0 μB", "r²SCAN in the perfect crystal": "6 N + 3 Ga at 2.04–2.38 Å, 0.0 μB", "binding_eV": {"r²SCAN": 3.86, "HSE06": 3.83}}, "+1": {"r²SCAN at the core": "3 N at 2.02–2.31 Å, 1.0 μB", "r²SCAN in the perfect crystal": "leaves electrons in a band"}, "0": {"r²SCAN at the core": "3 N at 2.02–2.06 Å, 0.0 μB", "r²SCAN in the perfect crystal": "leaves electrons in a band"}, "−1": {"r²SCAN at the core": "3 N at 2.03–2.06 Å, 1.0 μB", "r²SCAN in the perfect crystal": "not calculated"}, "−2": {"r²SCAN at the core": "3 N at 2.04–2.07 Å, 0.0 μB", "r²SCAN in the perfect crystal": "not calculated"}}, "charge_levels": {"about": "Transitions between the charges that count, in eV above the perfect crystal's valence edge, so with no shallow, hydrogen-like ones. HSE06 has only the charges that r²SCAN makes stable in or near its gap, at the core or in the crystal. The core's are given only within the window in which the clean core stays neutral, as judged by the clean array's bands and by opening or forming a bond to trap two carriers, with like trials of one. Here it's narrowed by a deeper trap, which separate runs found by relaxing a guest's charged form without the guest.", "r²SCAN": {"crystal's_gap": 2.37, "in_the_perfect_crystal": "none found", "window": [0.5, 2.03], "at_the_core": {"+2/+1": 1.0, "+1/0": 1.08, "0/−1": 1.68, "−1/−2": 1.81}, "binding_eV_with_the_Fermi_level_at_the_window's_ends": [3.86, 6.41]}, "HSE06": {"crystal's_gap": 3.21, "in_the_perfect_crystal": "none found", "window": [0.65, 2.76], "at_the_core": {"+2/+1": 1.58, "+1/0": 1.66, "0/−1": 2.3, "−1/−2": 2.33}, "binding_eV_with_the_Fermi_level_at_the_window's_ends": [3.83, 6.99]}}, "by_place": {"about": "r²SCAN's binding at each unlike place that it relaxed, with the charge +2 there and in the perfect crystal.", "columns": ["x from the core's middle (Å)", "y", "the clean site's volume (% over the crystal's)", "nearest atoms", "binding (eV)"], "rows": [[0.4, 1.3, 11.1, "3 N at 1.99–2.25 Å", 3.86], [-1.1, 1.4, 8.5, "3 N at 2.02–2.24 Å", 3.65]]}, "structures_in_r²SCAN": {"about": "Of the main states. Atoms are given in Å from the guest, with z along the line, and at the core y normal to {1-100}. The crystal's nearest neighbours are 1.95 Å apart. An interstitial's clean site is the six nearest atoms of the clean cell. A Löwdin charge depends on its basis, and suits only a comparison of the two places.", "clean_core": {"period_ang": 5.18, "in_5.18_ang_of_line": {"rings_of_3_4_5_or_7_atoms": {}, "atoms_without_their_four_usual_neighbours": {"Ga bonded to 3 N": 1, "N bonded to 3 Ga": 1}}, "shortest_and_longest_bonds_ang": {"Ga–N": [1.82, 2.22]}, "least_and_greatest_bond_angle_deg": [90, 129]}, "at_the_core": {"ang_from_the_core's_middle": 1.4, "side": "away from the extra half-plane (stretched)", "clean_site's_Voronoi_volume_percent_over_the_crystal's": 11.1, "electron's_potential_energy_at_the_clean_site_over_the_far_atoms'_eV": -0.13, "nearest_atoms": "3 N at 2.02–2.31 Å", "host_atoms_that_moved_over_0.3_bonds": 7, "Lowdin_charge_e": 1.61, "moment_added_to_the_cell_muB": 1.0, "guest's_Hirshfeld_moment_muB": 0.11, "charge_correction_eV": 0.05, "atoms": ["Mg 0.00 0.00 0.00", "N -1.12 1.24 -1.13", "N -0.29 -1.66 -1.16", "N 1.97 0.09 1.20", "Ga 2.62 -0.07 -0.53", "Ga -1.18 1.21 2.22", "Ga -0.37 -1.77 2.22", "Ga -2.86 0.42 -0.53", "Ga 1.11 -2.77 -0.53", "Ga -0.69 3.04 -0.51", "N -2.83 0.40 1.43", "Ga -1.84 -2.57 -0.51", "N 1.05 -2.75 1.37", "N 2.54 -1.74 -1.28", "N -0.65 2.99 1.45", "N -1.87 -2.60 1.41"]}, "in_the_perfect_crystal": {"nearest_atoms": "6 N + 3 Ga at 2.04–2.38 Å", "host_atoms_that_moved_over_0.3_bonds": 0, "Lowdin_charge_e": 1.74, "moment_added_to_the_cell_muB": 0.0, "charge_correction_eV": 0.22, "atoms": ["Mg 0.00 0.00 0.00", "N 1.57 0.90 0.94", "N 0.00 -1.81 0.94", "N -1.57 0.90 0.94", "Ga 1.79 1.03 -1.11", "Ga 0.00 -2.07 -1.11", "Ga -1.79 1.03 -1.11", "N 1.55 -0.90 -1.57", "N 0.00 1.79 -1.57", "N -1.55 -0.90 -1.57", "Ga 1.69 -0.98 1.70", "Ga 0.00 1.95 1.70", "Ga -1.69 -0.98 1.70"]}}, "notes_on_the_results": {"doubts": ["With the guest taken out again, with or without one displaced atom put back on its site, the dislocation relaxed up to 0.41 eV below the clean cell in r²SCAN. In every method such a fall is taken off the binding of each state whose core has changed in that way, which for the main one is 0.29 eV in r²SCAN, 0.48 eV in HSE06 and 0.88 eV in the dielectric-dependent r²SCAN hybrid. A state that is only about halfway there is unsure by the whole fall, and a level includes any difference between its two charges' falls.", "Atoms over two bonds from the defect moved by up to 0.7 Å, so the core has shifted or been rebuilt, and the value holds for one defect in each 10 Å of line."]}, "run_times": ["r²SCAN relaxation of the host alone in the dipole's cell, with a search for lower electronic states, in our DFT code (680 atoms): 1,029 s on 32 vCPUs (AMD EPYC).", "a search of a defect's sites and shapes, with the learned potential PET-MAD, 2 runs (672 to 680 atoms): 348 to 769 s each on 16 vCPUs (AMD EPYC).", "r²SCAN relaxation of the defect in the dipole's cell, with a search for lower electronic states, in our DFT code, 18 runs (681 atoms): 897 to 5,098 s each on 32 vCPUs (AMD EPYC, Intel Xeon).", "relaxations with a learned potential, and not DFT, 14 runs (673 to 681 atoms): 9 to 46 s each on one shared H100.", "r²SCAN relaxation of the defect in the dipole's cell, with a search for lower electronic states, in our DFT code, 4 runs (681 atoms): 53 to 142 s each on one H100.", "r²SCAN relaxation of the host after the guest has left, in the dipole's cell, with a search for lower electronic states, in our DFT code, 6 runs (680 atoms): 42 to 334 s each on one H100.", "r²SCAN relaxation of the host after the guest has left, in the dipole's cell, with a search for lower electronic states, in our DFT code, 5 runs (680 atoms): 1,180 to 1,250 s each on 32 vCPUs (AMD EPYC, Intel Xeon).", "HSE06 single point of the defect in the dipole's cell, with a search for lower electronic states, in our DFT code, 5 runs (681 atoms): 89 to 95 s each on one H100.", "HSE06 single point of the host alone in the dipole's cell, with a search for lower electronic states, in our DFT code (680 atoms): 77 s on one H200.", "HSE06 single point of the host after the guest has left, in the dipole's cell, with a search for lower electronic states, in our DFT code, 2 runs (680 atoms): 84 to 85 s each on one H100.", "HSE06 single point of the defect in the dipole's cell, with a search for lower electronic states, in our DFT code, which lacked memory, which ended unfinished: 947 s on 60 vCPUs (AMD EPYC).", "HSE06 single point of the host after the guest has left, in the dipole's cell, with a search for lower electronic states, in our DFT code, which lacked memory, which ended unfinished: 1,187 s on 60 vCPUs (AMD EPYC).", "r²SCAN relaxation of carriers that the clean core traps, in the dipole's cell, with a search for lower electronic states, in our DFT code, 2 runs (680 atoms): 3,060 to 13,334 s each on 32 vCPUs (AMD EPYC).", "r²SCAN relaxation of carriers that the clean core traps, in the dipole's cell, with a search for lower electronic states, in our DFT code, 7 runs (680 atoms): 47 to 89 s each on one H100.", "HSE06 single point of carriers that the clean core traps, in the dipole's cell, with a search for lower electronic states, in our DFT code (680 atoms): 86 s on one H100.", "dielectric-dependent r²SCAN hybrid single point of the defect in the dipole's cell, with a search for lower electronic states, in our DFT code (681 atoms): 110 s on one H100.", "dielectric-dependent r²SCAN hybrid single point of the host alone in the dipole's cell, with a search for lower electronic states, in our DFT code (680 atoms): 110 s on one H100.", "dielectric-dependent r²SCAN hybrid single point of the host after the guest has left, in the dipole's cell, with a search for lower electronic states, in our DFT code (680 atoms): 108 s on one H100.", "r²SCAN relaxation of the host alone in the perfect supercell, with a search for lower electronic states, in our DFT code (672 atoms): 531 s on 32 vCPUs (AMD EPYC).", "r²SCAN relaxation of the defect in the perfect supercell, with a search for lower electronic states, in our DFT code, 3 runs (673 atoms): 682 to 1,820 s each on 32 vCPUs (AMD EPYC).", "HSE06 single point of the defect in the perfect supercell, with a search for lower electronic states, in our DFT code (673 atoms): 89 s on one H100.", "HSE06 single point of the host alone in the perfect supercell, with a search for lower electronic states, in our DFT code (672 atoms): 81 s on one H100.", "dielectric-dependent r²SCAN hybrid single point of the defect in the perfect supercell, with a search for lower electronic states, in our DFT code (673 atoms): 117 s on one H100.", "dielectric-dependent r²SCAN hybrid single point of the host alone in the perfect supercell, with a search for lower electronic states, in our DFT code (672 atoms): 99 s on one H200."]}